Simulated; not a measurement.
{"formula": "PrMnGe", "space_group": "P4/nmm", "property": "optical response and colour of a metal", "method": {"name": "r²SCAN", "program": "our DFT code", "known_error": "In our tests on 21 metals, its reflectance near 633 nm missed the measured one by 4 percentage points in the median, but by 19 to 28 in copper, TiN and AuAl₂, and in an earlier test by 38 in VN."}, "notes": ["The spectrum is that of independent particles, without local fields or spin–orbit coupling. The free electrons' damping isn't calculated, but taken as 0.1 eV. The transitions between bands are smeared by 0.1 eV, and their lifetimes, which would smooth peaks and dips, are left out.", "A reflectance is a flat surface's at normal incidence, and the colour is that of its mirror reflection in daylight. They and ε are means over polarisations. The film is free-standing and has that mean ε, and the sunlight is AM1.5G. The sphere is far smaller than the wavelength, and a value for a range is a mean over photon energy.", "These are the figures of the magnetic order that is given, and can change much with that order. The plasma energy and colour can be far off if the moments are false. The 4f electrons of Pr are held in the core, so every transition from or to them is missing.", "The remaining notes are on the crystal's structure and ground state.", "Pr is calculated as trivalent, with its 4f electrons held in the core, so their moment and levels are left out. Its PAW file is pslibrary's, regenerated with an added f projector that was set by agreement with VASP.", "r²SCAN can give a metal moments that are too large, or that the real one lacks, and can choose the wrong order.", "r²SCAN's large moments on Mn made several metals' volumes over 5% too large in our tests."], "caution": "Some of these results are doubtful; see the notes after them.", "structure": {"origin_choice": 2, "cell": {"a": 4.203, "c": 7.51}, "sites": [["Pr", "2c", 0.25, 0.25, 0.3491], ["Mn", "2a", 0.75, 0.25, 0], ["Ge", "2c", 0.25, 0.25, 0.787]], "relaxed_in": "r²SCAN", "starting_structure": "a calculated one from the Materials Project"}, "values": {"unscreened_plasma_energy_of_free_electrons_eV": null, "polarisation_of_plasmon_and_onset": "none, as they are those of the mean ε", "lowest_plasmon_eV": null, "interband_onset_eV": null, "reflectance_percent": {"450 nm": 44, "550 nm": 49, "633 nm": 52, "650 nm": 51}, "permittivity_at_633_nm": {"ε1": 6.6, "ε2": 22}, "interband_ε2": {"0.5 eV": 7.4, "0.75 eV": 27, "1 eV": 23, "1.25 eV": 23, "1.5 eV": 22, "2 eV": 22, "3 eV": 14, "5 eV": 12}, "colour_CIELAB": {"L*": 75, "a*": 1, "b*": 4, "C*": 4}, "sunlight_absorbed_by_an_opaque_piece_percent": 50, "daylight_through_a_10_nm_film_percent": 25, "width_of_hyperbolic_range_eV": 0.0, "absorption_of_a_small_sphere_in_water_um2_per_um3": {"400 to 700 nm": 14, "700 to 1350 nm": 3.7}, "mean_interband_ε2_from_800_to_2500_nm": 22}, "ground_state": {"method": "r²SCAN", "program": "our DFT code", "energy_above_hull_meV_per_atom": 0, "magnetic_order_without_4f_moments": "antiferromagnetic"}, "notes_on_the_results": {"notes": ["In this method it is a semimetal, whose few free carriers depend on how the Fermi level is smeared. Their plasma energy comes out about 0.4 eV, which is too rough to count as a value, and the plasmon gets none either.", "Up to 8 eV, the mean ε₂ of the transitions between bands has a local peak of 26 at 0.8 eV. It is already over 1 at 0.3 eV, the lowest energy that is looked at, so no onset is given.", "At 633 nm, depending on the polarisation, it reflects 53% across c and 49% along c, a contrast of 4 points.", "The absorption of a small sphere of it in water has no strong, clear peak between 0.5 and 5 eV, but rises to 45 μm² per μm³ by 5 eV. The sphere's plasmon needs ε₁ near −3.5 and a small ε₂.", "From 4.80 eV to 4.89 eV, ε₁ is negative for one polarisation and positive for another. But to count as hyperbolic it has to be larger in size than ε₂ in both, and no such range is 0.05 eV wide. Within that stretch it comes nearest at 4.84 eV, where ε is 0.50 + 12i across c and −0.66 + 12i along c."]}, "run_times": {"this_property": ["Our DFT code, r²SCAN single point with independent-particle optics (6 atoms, 648 k-points, 58 empty bands, spin-polarised): 33 min on 4 vCPUs (AMD EPYC)."]}}